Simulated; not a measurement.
{"formula": "Ba3MgU2O9", "space_group": "P-3m1", "property": "relaxed structure and formation energy", "method": {"name": "r²SCAN+U (U = 1 eV on uranium)", "program": "dft", "known_error": "On oxides and halides of Ce and uranium in our tests, it missed measured formation enthalpies by 0.04 eV per atom on average."}, "notes": ["A learned potential took the relaxation's first steps, and DFT finished it. No distortion of lower symmetry was looked for, except any that an order of spins or orbitals brings, so the crystal may be unstable against one.", "The values with spin–orbit coupling rest on a further run, with no atom moved and the spins started along c. All the others leave it out.", "The hull is built from a list of measured and predicted phases of these elements, in the same method. Most of those were relaxed by a learned potential and then loosely by DFT, which in a few left the potential's cell as it was.", "The energies of the metals with a U, and of O₂, F₂ and Cl₂, each have a shift that is fitted to measured formation enthalpies.", "A label such as Ba1 counts that element's sites, in the structure's order.", "The formation energy is relative to bcc Ba, hcp Mg, uranium's fitted energy and O₂'s fitted energy.", "Our list of phases has no other structure of this formula, so none was compared.", "The moments on uranium are the spins alone, without the orbital moment, which opposes the spin and is usually as large or larger. The real moments on uranium, and their order, may be quite different, or they may vanish.", "Uranium has no stable isotope, so this crystal is radioactive.", "The formation energy isn't corrected for spin–orbit coupling.", "In our tests on UO₂, CeO₂ and CeF₃, the gap in r²SCAN+U was about 1 to 3 eV too narrow (against the measured gaps in Chen and Kaltsoyannis, J. Phys. Chem. C 126, 11426, 2022; Lukens et al., Chemical Science, 2023; and Itoh et al., Journal of Luminescence, 2009).", "With spin–orbit coupling a gap in r²SCAN+U is usually too narrow, so it needn't be nearer the real one than the gap without.", "r²SCAN+U can choose the wrong magnetic order, or give one to a crystal that really has none."], "caution": "Some of these results are doubtful; see the notes after them.", "structure": {"cell": {"a": 6.034, "c": 7.456}, "sites": [["Ba", "1a", 0, 0, 0], ["Ba", "2d", "1/3", "2/3", 0.3485], ["Mg", "1b", 0, 0, 0.5], ["U", "2d", "1/3", "2/3", 0.8213], ["O", "3e", 0.5, 0, 0], ["O", "6i", 0.1665, 0.8335, 0.6649]], "relaxed_in": "r²SCAN+U (U = 1 eV on uranium)", "before_relaxation": {"source": "a calculated one from the Alexandria database", "space_group": "P-3m1", "cell": {"a": 6.083, "c": 7.509}, "sites": [["Ba", "1a", 0, 0, 0], ["Ba", "2d", "1/3", "2/3", 0.3485], ["Mg", "1b", 0, 0, 0.5], ["U", "2d", "1/3", "2/3", 0.8225], ["O", "3e", 0.5, 0, 0], ["O", "6i", 0.1674, 0.8326, 0.666]]}}, "values": {"formation_energy_eV_per_atom": -3.415, "energy_above_hull_meV_per_atom": 0, "band_gap_eV": 2.62, "gap_is_direct": true, "least_direct_gap_eV": 2.62, "density_g_per_cm3": 7.46, "volume_Å3_per_atom": 15.67, "magnetic_order": "antiferromagnetic", "kind_of_order_is_decided_in_this_method": true, "net_moment_μB_per_formula_unit": 0.0, "band_gap_with_spin_orbit_eV": 2.3, "dimensions_of_bonding": 3, "is_polar": false, "nearest_neighbours_Å": {"U–O": 2.1, "Mg–O": 2.13, "Ba–O": 2.93}, "neighbours": {"Ba1": "12 O (6 at 3.02 and 6 at 3.04 Å) [BaO₁₂ cuboctahedron]", "Ba2": "12 O (3 at 2.93, 6 at 3.02 and 3 at 3.13 Å) [BaO₁₂ cuboctahedron]", "Mg": "6 O at 2.13 Å [MgO₆ octahedron]", "U": "6 O (3 at 2.10 and 3 at 2.19 Å) [UO₆ octahedron]", "O1": "2 U at 2.19 Å (180° apart) and 4 Ba (2 at 3.02 and 2 at 3.13 Å)", "O2": "1 U at 2.10 Å, 1 Mg at 2.13 Å and 4 Ba (1 at 2.93, 2 at 3.02 and 1 at 3.04 Å)"}, "shortest_distances_of_other_pairs_Å": {"Ba–U": 3.53, "Ba–Mg": 3.66}, "lowest_mixture_of_other_formulas": [{"formula": "Ba2U2O7", "space_group": "Imma", "share_of_atoms": 0.489, "formation_energy_eV_per_atom": -3.538, "structure_is_from": "the Materials Project"}, {"formula": "Ba3UO6", "space_group": "P2_1/c", "share_of_atoms": 0.222, "formation_energy_eV_per_atom": -3.296, "structure_is_by_analogy": true}, {"formula": "Ba2UO4", "space_group": "Pbam", "share_of_atoms": 0.156, "formation_energy_eV_per_atom": -3.29, "structure_is_from": "Alexandria"}, {"formula": "MgO", "space_group": "Fm-3m", "share_of_atoms": 0.133, "formation_energy_eV_per_atom": -3.047, "structure_is_from": "the Materials Project"}], "energy_above_that_mixture_meV_per_atom": -35}, "notes_on_the_results": {"notes": ["One compound that might be among its lowest competing phases, Ba₁₇U₁₁O₄₂ (from the Materials Project, space group P-1, with 70 atoms in its primitive cell), went uncalculated, so the energy above the hull may be too low.", "Through its 12 O, Ba1 shares faces with 6 Ba, 2 Mg and 6 U, and corners with 12 Ba. Through its 12 O, Ba2 shares faces with 6 Ba, 3 Mg and 5 U, and corners with 12 Ba. Through its 6 O, Mg shares faces with 8 Ba, and corners with 6 U. Through its 6 O, U shares faces with 8 Ba, and corners with 3 Mg and 3 U (U–O–U 180°).", "The relaxed crystal is itself among the listed phases, one from Alexandria.", "Occupations of the f shells' natural orbitals, out of 1 for each spin, with U = 1 eV on uranium: U, majority 1.00, 0.23 × 3, 0.09, 0.08 × 2 and minority 0.18 × 2, 0.17, 0.09, 0.08 × 2, 0.00. These 5f orbitals are found without spin–orbit coupling, which would mix them, so the real states are combinations of them.", "The electrons with a U may settle in several states, and this is the lowest that a search found in this cell.", "The band gap is direct, at Γ. The valence bands are as high at K, to within 0.01 eV."]}, "run_times": {"relaxation_and_ground_state": ["The learned potential PET-OMat, first guess at the structure, which DFT may not use (15 atoms): 10 s on 4 vCPUs (AMD EPYC).", "r²SCAN+U single point, 12 runs: from 6 s (15 atoms, 36 k-points, light settings) to 1.8 min (15 atoms, 144 k-points, spin-polarised) on 4 vCPUs, summing to 6.6 min.", "r²SCAN+U single point, 4 runs (30 atoms, spin-polarised, light settings): from 15 s (24 k-points) to 27 s (18 k-points) on 16 vCPUs, summing to 91 s.", "r²SCAN+U search for the lowest filling of the orbitals, 2 runs (15 atoms, 18 k-points, spin-polarised, light settings): 25 s to 2.8 min each on 4 vCPUs (Intel Xeon).", "r²SCAN+U relaxation (15 atoms, 36 k-points, spin-polarised, 8 steps): 1.7 min on 4 vCPUs (Intel Xeon).", "r²SCAN+U single point with band energies, 2 runs (15 atoms, 144 k-points, spin-polarised): 41 s (bands at 11 k-points) and 54 s (bands at 39 k-points) on 16 vCPUs (Intel Xeon).", "r²SCAN+U single point with band energies (15 atoms, 36 k-points, bands at 9 k-points, spin-polarised): 61 s on 4 vCPUs (Intel Xeon).", "r²SCAN+U+SOC single point with band energies, 2 runs (15 atoms, 36 k-points): 44 s (bands at 9 k-points) and 9.5 min (with a search for the band edges over many further k-points) on 16 vCPUs.", "Together these used 4.4 vCPU-hours."]}}